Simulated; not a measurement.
{"formula": "CsCoCl3", "space_group": "P6_3/mmc", "property": "Bader charges", "method": {"name": "r²SCAN+U+rVV10 (U = 2.3 eV on Co), with Bader's analysis of the density", "program": "our DFT code", "known_error": "In our tests on over 100 crystals, our DFT code's and VASP's mean charges of an element differed by 0.01 e in the median, and by about 0.3 e at most, in perchlorates, where our DFT code's match a calculation with all the electrons."}, "notes": ["A Bader charge is not an oxidation state: in a salt it's usually smaller, and in an alloy it also counts how the atoms share the space.", "Our own script averages the atoms' charges, and gives any maximum of the density on a bond between two like atoms of a non-metal or metalloid to those atoms.", "The remaining notes are on the crystal's structure and ground state.", "In our tests on five chlorides and bromides, the gap in r²SCAN with a U was up to 1.5 eV too narrow.", "r²SCAN+U+rVV10 can choose the wrong magnetic order, or give one to a crystal that really has none."], "structure": {"cell": {"a": 7.157, "c": 5.947}, "sites": [["Cs", "2c", "1/3", "2/3", 0.25], ["Co", "2a", 0, 0, 0], ["Cl", "6h", 0.8424, 0.6848, 0.25]], "relaxed_in": "r²SCAN+U+rVV10 (U = 2.3 eV on Co)", "starting_structure": "a measured one from the Crystallography Open Database"}, "values": {"mean_charges_e": {"Cs": 0.88, "Co": 1.25, "Cl": -0.71}, "mean_basin_volumes_Å3": {"Cs": 35.8, "Co": 10.3, "Cl": 28.6}}, "ground_state": {"method": "r²SCAN+U+rVV10", "program": "our DFT code", "energy_above_hull_meV_per_atom": 0, "magnetic_order": "antiferromagnetic"}, "run_times": {"this_property": ["Our DFT code, r²SCAN+U+rVV10 single point with Bader charges (20 atoms, 126 k-points, spin-polarised): 39 s on 16 vCPUs (AMD EPYC)."]}}